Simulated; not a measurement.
{"formula": "KHC2O4", "space_group": "P2_1/c", "property": "surface energy and band edges", "of": {"face": "(1 1 -2)", "termination": "O, with K at 0.42 Å beneath it as cut"}, "method": {"name": "r²SCAN+rVV10 on a slab, with HSE06 for the band edges that are marked so", "program": "dft", "known_error": "In our tests on ten faces, ionisation energies were on average 0.4 eV off in HSE06 and 0.8 in r²SCAN, and up to 1.1 and 1.7 too low (MgO), and seven faces' affinities 0.3 and 0.4 eV off on average, and up to 0.9 and 1.2; the surface energy is untested."}, "notes": ["The band edges are the crystal's own, and leave out the face's states in the gap.", "The slab is bare and stoichiometric. A learned potential (PET-OMat) chose its cut and starting positions, from which r²SCAN+rVV10 relaxed it, with its middle held. A reconstruction may have been missed.", "The remaining notes are on the crystal's structure and ground state.", "The gap in r²SCAN+rVV10 is typically 20 to 30% too narrow, by our tests."], "structure": {"cell": {"a": 4.243, "b": 12.938, "c": 7.086, "beta": 98.37}, "sites": [["K", "4e", 0.2145, 0.0666, 0.2623], ["H", "4e", 0.1411, 0.7243, 0.9818], ["C", "4e", 0.3052, 0.155, 0.7189], ["C", "4e", 0.4125, 0.6748, 0.6198], ["O", "4e", 0.1359, 0.2326, 0.6657], ["O", "4e", 0.2709, 0.6025, 0.5348], ["O", "4e", 0.2713, 0.0652, 0.6572], ["O", "4e", 0.3437, 0.7277, 0.0864]], "relaxed_in": "r²SCAN+rVV10", "starting_structure": "a calculated one from the Materials Project", "slab": {"atoms": 192, "thickness_A": 17.0, "surface_cell": {"a": 10.23, "b": 13.62, "gamma": 103.1}}}, "values": {"surface_energy_J_per_m2": 0.21, "ionisation_energy_eV": 6.38, "electron_affinity_eV": 3.03, "ionisation_energy_hse06_eV": 7.23, "electron_affinity_hse06_eV": 2.56, "gap_at_face_eV": 3.0, "filled_surface_states_above_valence_top_eV": 0.35, "tensile_surface_stress_averaged_over_directions_N_per_m": -0.1, "outer_atoms_move_out_from_slab_middle_A": {"O": -0.83}}, "ground_state": {"method": "r²SCAN+rVV10", "program": "dft", "energy_above_hull_meV_per_atom": 82, "magnetic_order": "none"}, "notes_on_the_results": {"notes": ["The cut breaks 10.3 K–O (2.75 to 3.28 Å) bonds per nm², besides 2.9 K–O (3.44 Å) contacts, for the two new faces together."]}, "run_times": {"this_property": ["The learned potential PET-OMat, first guess at the structure, which DFT may not use (32 atoms): 15 s on 4 vCPUs (AMD EPYC).", "The learned potential PET-OMat, screening and relaxations of candidate slabs, 4 runs: from 2.0 min (at most 128 atoms, 1 face) to 37 min (at most 128 atoms, 15 faces) on 16 vCPUs (AMD EPYC), summing to 54 min.", "r²SCAN+rVV10 relaxation in a fixed cell, 8 runs (cell with vacuum): from 16 s (32 atoms, 12 k-points, 8 steps) to 2.3 min (192 atoms, 4 k-points, 7 steps) on 16 vCPUs (AMD EPYC), summing to 10 min.", "r²SCAN+rVV10 single point, 14 runs: from 5 s (32 atoms, 36 k-points) to 66 s (192 atoms, 4 k-points, cell with vacuum) on 16 vCPUs, summing to 7.0 min.", "r²SCAN+rVV10 single point (32 atoms, 6 k-points, cell with vacuum): 16 s on 4 vCPUs (AMD EPYC).", "r²SCAN+rVV10 single point with band energies, 4 runs (cell with vacuum): from 32 s (64 atoms, 15 k-points, bands at 35 k-points) to 3.5 min (192 atoms, 4 k-points, bands at 14 k-points) on 16 vCPUs (AMD EPYC), summing to 8.5 min.", "r²SCAN+rVV10 single point with band energies, 2 runs (32 atoms, bands at 1 k-point): 12 s (18 k-points) and 12 s (20 k-points) on 4 vCPUs (AMD EPYC).", "HSE06 single point with band energies (32 atoms, 18 k-points, bands at 2 k-points): 17 s on 16 vCPUs (AMD EPYC).", "HSE06 single point, 4 runs (cell with vacuum): from 19 s (32 atoms, 6 k-points) to 2.1 min (128 atoms, 2 k-points) on 16 vCPUs (AMD EPYC), summing to 6.0 min.", "Together these used 23 vCPU-hours.", "These runs were for 4 cuts of its faces together."]}}